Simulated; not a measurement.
{"formula": "C2H12N2O16S3U2", "space_group": "P1", "property": "spin–orbit splittings at the band edges", "method": {"name": "r²SCAN with spin–orbit coupling", "program": "dft", "known_error": "In our tests on 11 semiconductors with no atom heavier than tellurium, r²SCAN's split-off energies were typically 5% under the measured ones (in Carrier and Wei, arXiv:cond-mat/0403409), while its gaps are usually too narrow, and its spin splittings have had only one test against measurement (Sakano et al., arXiv:1205.3005)."}, "notes": ["The bands, and so the gap, were made self-consistent with spin–orbit coupling, with no atom moved.", "Coordinates of k are in the reciprocal axes of the conventional cell.", "The remaining notes are on the crystal's structure and ground state.", "Where empty 5f levels set the gap, that in r²SCAN+rVV10 can be far narrower than a hybrid functional's, and we haven't tested it against measurement.", "With spin–orbit coupling a gap in r²SCAN+rVV10 is usually too narrow, so it needn't be nearer the real one than the gap without."], "caution": "Some of these results are doubtful; see the notes after them.", "values": {"r²SCAN_gap_without_the_coupling_eV": 2.5, "r²SCAN_gap_with_the_coupling_eV": 2.23, "valence_top_at": "near k = (0.42, −0.08, 0.08)", "conduction_bottom_at": "near k = (0.08, 0, 0.08)", "valence_spin_splitting_meV": 18, "valence_spin_splitting_coefficient_α_eV_Å": 0.11, "conduction_spin_splitting_meV": 2, "conduction_spin_splitting_coefficient_α_eV_Å": "under 0.05"}, "structure": {"cell": {"a": 8.387, "b": 9.733, "c": 9.781, "alpha": 89.81, "beta": 83.88, "gamma": 90.26}, "sites": [["N", "1a", -0.0018, -0.0065, 0.0011], ["N", "1a", 0.0045, 0.6143, 0.4359], ["N", "1a", 0.1452, 0.1466, 0.4362], ["N", "1a", 0.9621, 0.4901, 0.9586], ["H", "1a", 0.0294, 0.6498, 0.0844], ["H", "1a", 0.0094, 0.7141, 0.6266], ["H", "1a", 0.0243, 0.1618, 0.438], ["H", "1a", 0.0221, 0.1866, 0.0928], ["H", "1a", 0.0572, 0.9347, 0.924], ["H", "1a", 0.071, 0.5435, 0.3767], ["H", "1a", 0.0803, 0.1806, 0.9114], ["H", "1a", 0.0753, 0.479, 0.91], ["H", "1a", 0.1151, 0.5553, 0.6098], ["H", "1a", 0.1319, 0.0233, 0.6142], ["H", "1a", 0.1456, 0.2039, 0.6431], ["H", "1a", 0.1775, 0.0636, 0.3751], ["H", "1a", 0.1977, 0.7051, 0.5241], ["H", "1a", 0.206, 0.1079, 0.0272], ["H", "1a", 0.2019, 0.2332, 0.3936], ["H", "1a", 0.3174, 0.111, 0.5732], ["H", "1a", 0.8185, 0.6347, 0.072], ["H", "1a", 0.8816, 0.0069, 0.9801], ["H", "1a", 0.8934, 0.5722, 0.464], ["H", "1a", 0.8843, 0.4671, 0.8873], ["H", "1a", 0.9468, 0.703, 0.9317], ["H", "1a", 0.9455, 0.4201, 0.0372], ["H", "1a", 0.9871, 0.6996, 0.3768], ["H", "1a", 0.9933, 0.94, 0.0924], ["U", "1a", 0.4353, 0.8255, 0.2266], ["U", "1a", 0.4362, 0.4274, 0.8431], ["U", "1a", 0.689, 0.311, 0.3107], ["U", "1a", 0.6919, 0.9314, 0.7083], ["C", "1a", 0.0826, 0.1272, 0.009], ["C", "1a", 0.0878, 0.6502, 0.5584], ["C", "1a", 0.1881, 0.1192, 0.5773], ["C", "1a", 0.9373, 0.63, 0.0166], ["S", "1a", 0.3243, 0.7822, 0.8846], ["S", "1a", 0.328, 0.4689, 0.2059], ["S", "1a", 0.5656, 0.622, 0.5225], ["S", "1a", 0.5678, 0.1256, 0.0231], ["S", "1a", 0.7895, 0.286, 0.6556], ["S", "1a", 0.805, 0.9574, 0.3458], ["O", "1a", 0.2184, 0.8531, 0.8007], ["O", "1a", 0.2274, 0.4029, 0.3182], ["O", "1a", 0.2552, 0.3626, 0.7877], ["O", "1a", 0.264, 0.8953, 0.3267], ["O", "1a", 0.2901, 0.6181, 0.2071], ["O", "1a", 0.2888, 0.6319, 0.8902], ["O", "1a", 0.2945, 0.4109, 0.0716], ["O", "1a", 0.2988, 0.8372, 0.0277], ["O", "1a", 0.4584, 0.5592, 0.6343], ["O", "1a", 0.4637, 0.0586, 0.1355], ["O", "1a", 0.4663, 0.6872, 0.4258], ["O", "1a", 0.469, 0.1972, 0.9298], ["O", "1a", 0.4967, 0.7979, 0.8335], ["O", "1a", 0.502, 0.4527, 0.2191], ["O", "1a", 0.5195, 0.225, 0.3924], ["O", "1a", 0.5304, 0.0151, 0.6437], ["O", "1a", 0.5996, 0.7554, 0.1237], ["O", "1a", 0.6093, 0.4951, 0.9073], ["O", "1a", 0.6148, 0.3136, 0.6808], ["O", "1a", 0.631, 0.9287, 0.3486], ["O", "1a", 0.676, 0.2252, 0.0817], ["O", "1a", 0.6742, 0.7228, 0.5773], ["O", "1a", 0.6668, 0.0203, 0.9455], ["O", "1a", 0.6697, 0.5162, 0.45], ["O", "1a", 0.8227, 0.1499, 0.716], ["O", "1a", 0.8314, 0.2756, 0.5031], ["O", "1a", 0.8371, 0.097, 0.2847], ["O", "1a", 0.8475, 0.9598, 0.4898], ["O", "1a", 0.8598, 0.8532, 0.7725], ["O", "1a", 0.8646, 0.3944, 0.2287], ["O", "1a", 0.8859, 0.3927, 0.7091], ["O", "1a", 0.9033, 0.8565, 0.2659]], "relaxed_in": "r²SCAN+rVV10", "starting_structure": "a calculated one from the Materials Project"}, "ground_state": {"method": "r²SCAN+rVV10", "program": "dft", "energy_above_hull_meV_per_atom": 64, "magnetic_order": "none"}, "notes_on_the_results": {"notes": ["r²SCAN's gap with the coupling, 2.23 eV, is well under HSE06's with spin–orbit coupling, 4.03, which can make the spin splittings many times too large.", "Without the coupling, neither edge is a threefold level that lies clear of the other bands, so no split-off energy is given.", "Spins at the valence edge: the band's two branches lie 18 meV apart. The edge lies 0.102 Å⁻¹ from the zone-boundary point k = (0.5, 0, 0), where time reversal makes them meet, and 4.1 meV higher than the band there. Near that point they part by 2αk, with a linear coefficient α of 0.11 eV Å roughly along [3 2 −1], under 0.05 roughly along [2 −3 −3], and next to nothing at right angles to both. The spins keep mostly to one axis, roughly along [1 −2 −3]. Their component along it makes up 92% of their squared length, with each direction of k weighted by its splitting squared. But the spin–orbit field that splits the branches keeps less to one axis than the spins do, since they follow it more fully along some axes than along others. The field's share, which is the largest α² over the sum of α² along α's three principal axes, is 89%, and counts as the overall share. Rashba's pattern makes up 37% of the spins' squared length, with the same weights.", "Spins at the conduction edge: the band's two branches lie 2.4 meV apart. The edge lies 0.078 Å⁻¹ from Γ, where time reversal makes them meet, and under 1 meV lower than the band there. Near Γ they have no splitting that is linear in k, or one with a coefficient under 0.05 eV Å. The fit gives about 0.024, which is too small to be resolved here.", "The remaining notes are on the crystal's structure and ground state.", "The ground state's band edges weren't searched for again with spin–orbit coupling, so its gap with that may be too wide."]}, "run_times": {"this_property": ["r²SCAN single point, 2 runs (74 atoms): 16 s (12 k-points) and 48 s (48 k-points) on 16 vCPUs (AMD EPYC).", "r²SCAN single point with band energies, 2 runs (74 atoms, 12 k-points): 36 s (bands at 29 k-points) and 1.7 min (bands at 83 k-points) on 16 vCPUs (AMD EPYC).", "r²SCAN+SOC single point with band energies (74 atoms, 12 k-points, with a search for the band edges over many further k-points): 7.2 min on 16 vCPUs (AMD EPYC).", "Together these used 2.8 vCPU-hours."]}}